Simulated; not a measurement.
{"formula": "Sm2O2S", "space_group": "P-3m1", "property": "quasiparticle band gap", "method": {"name": "G₀W₀ from r²SCAN, without phonons or spin–orbit coupling", "program": "our DFT code", "known_error": "In our tests on five crystals with 4f electrons in the core, to which it gave 4 to 7 eV, G₀W₀ from r²SCAN lay 0.4 to 2.2 eV above the measured gap, mostly an edge of absorption, which real 4f levels can lower."}, "notes": ["The 4f electrons of Sm are held in the core, so this is the gap between the other bands, and any 4f level inside it is missed. There is no harder PAW file with that core, so every run has the usual one for Sm.", "Excitons absorb light below this gap: by some tens of meV in a covalent semiconductor, by up to several tenths of an eV in an oxide, and by 1 to 4 eV where molecular ions or separate groups, such as NO₂⁻ or VO₄³⁻, hold them.", "Our DFT code gives the quasiparticle levels, and our own scripts extrapolate them in plane waves and k-points and interpolate them onto a denser mesh of k-points.", "The remaining notes are on the crystal's structure and ground state.", "Sm is calculated as trivalent, with its 4f electrons held in the core, so their moment and levels are left out. Its PAW file is pslibrary's, regenerated with an added f projector that was set by agreement with VASP.", "Sm's empty 4f level may really lie below the conduction band, and narrow the gap."], "structure": {"cell": {"a": 3.9, "c": 6.737}, "sites": [["Sm", "2d", "1/3", "2/3", 0.2816], ["O", "2d", "1/3", "2/3", 0.6289], ["S", "1a", 0, 0, 0]], "relaxed_in": "r²SCAN", "starting_structure": "a measured one from the Crystallography Open Database"}, "values": {"band_gap_eV": 4.71, "gap_type": "indirect", "valence_top_at": "A", "conduction_bottom_at": "K", "least_direct_gap_eV": 5.02, "least_direct_gap_at": "Γ", "numerical_error_eV": 0.07, "quasiparticle_weight_at_valence_top": 0.79, "quasiparticle_weight_at_conduction_bottom": 0.83, "gap_between_the_same_states_in_r²SCAN_eV": 3.25, "gap_between_the_same_states_with_bare_exchange_eV": 10.3}, "ground_state": {"method": "r²SCAN", "program": "our DFT code", "energy_above_hull_meV_per_atom": 0, "band_gap_eV": 3.25, "magnetic_order_without_4f_moments": "none"}, "notes_on_the_results": {"notes": ["On 81 k-points, with the screening and the empty bands cut off at 100 eV, G₀W₀'s gap is an unconverged 4.54 eV. Extrapolating the mesh, from 48 and 81 points, changes that by +0.04 eV. Extrapolating the basis, by runs with harder PAW files and cutoffs of up to 400 eV on a coarser mesh, and by a remainder that is fitted to higher cutoffs in small cells, changes it by +0.14 eV. The numerical error is about ±0.07 eV, mostly from the basis."]}, "run_times": {"this_property": ["Our DFT code, G₀W₀@r²SCAN quasiparticle energies with their ground state, 6 runs (5 atoms): from 7 s (2×2×2 k-mesh, 221 bands, 100 eV screening cutoff) to 2.0 min (2×2×2 k-mesh, 1,632 bands, 400 eV screening cutoff) on 4 vCPUs (Intel Xeon), summing to 3.3 min.", "Our DFT code, r²SCAN single point with band energies (5 atoms, 144 k-points, bands at 18 k-points): 4 s on 4 vCPUs (Intel Xeon).", "Together these used 13 vCPU-minutes."]}}